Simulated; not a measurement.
{"formula": "La2MoO6", "space_group": "I4_1/acd", "property": "elastic stiffness", "method": {"name": "r²SCAN, from the stresses under strains of about 1% with the atoms relaxed, at 0 K", "program": "dft", "known_error": "In our tests of r²SCAN on semiconductors and insulators without moments, the bulk modulus was typically 6% from the measured one (167 crystals), and the shear modulus 4%, mostly too high (57)."}, "notes": ["The constants are the independent ones, in Voigt's notation, with x along a and y in the plane of a and b.", "The first three moduli are a polycrystal's, as Hill's means of Reuss's and Voigt's bounds, and they give the sound speeds and the Debye temperature. The hydrostatic bulk modulus is a single crystal's, in the limit of zero pressure. The minimum conductivity is Cahill's estimate of what vibrations alone would carry in the same solid fully disordered, at high temperature, and isn't the crystal's.", "An elastically stable crystal can still have unstable vibrations.", "The remaining notes are on the crystal's structure and ground state.", "In a wide-gap oxide of Ti, V, Nb, Ta, Mo or W, the gap in r²SCAN is typically 0 to 15% below the measured edge of absorption, by our tests."], "values": {"bulk_modulus_GPa": 104, "shear_modulus_GPa": 48.1, "young_modulus_GPa": 125, "poisson_ratio": 0.3, "elastically_stable": true, "elastic_constants_GPa": {"C11": 168, "C12": 54.9, "C13": 77.0, "C33": 192, "C44": 48.7, "C66": 39.0}, "density_g_per_cm3": 5.78, "hydrostatic_bulk_modulus_GPa": 103, "bulk_modulus_bounds_GPa": [103, 105], "shear_modulus_bounds_GPa": [47.7, 48.5], "universal_anisotropy_index": 0.1, "bulk_over_shear_modulus": 2.17, "young_moduli_along_x_y_z_GPa": [132, 132, 138], "linear_compressibilities_along_x_y_z_per_TPa": [3.72, 3.72, 2.23], "longitudinal_sound_speed_km_per_s": 5.4, "transverse_sound_speed_km_per_s": 2.89, "mean_sound_speed_km_per_s": 3.22, "debye_temperature_K": 389, "minimum_lattice_thermal_conductivity_W_per_m_K": 1.0}, "structure": {"origin_choice": 2, "cell": {"a": 5.799, "c": 32.122}, "sites": [["La", "16d", 0, 0.25, 0.0385], ["Mo", "8a", 0, 0.25, 0.375], ["O", "16e", 0.2441, 0, 0.25], ["O", "32g", 0.1667, 0.0816, 0.8398]], "relaxed_in": "r²SCAN", "starting_structure": "a calculated one from the Materials Project"}, "ground_state": {"method": "r²SCAN", "program": "dft", "energy_above_hull_meV_per_atom": 0, "magnetic_order": "none"}, "run_times": {"this_property": ["r²SCAN relaxation in a fixed cell for the elastic constants, 5 runs (36 atoms, 49 k-points): from 24 s (3 steps) to 85 s (8 steps) on 16 vCPUs (AMD EPYC), summing to 5.3 min."]}}